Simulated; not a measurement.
{"formula": "Mg4Rh2SnSi", "space_group": "P-6m2", "property": "electric field gradients and quadrupole couplings", "method": {"name": "r²SCAN", "program": "dft", "known_error": "In our tests on 74 crystals, 83 quadrupole couplings of various elements lay typically 10% from the measured ones, and within 25% four times in five, though small ones can be far off."}, "notes": ["The gradients are for atoms at rest. Vzz is the tensor's principal value of largest size. A coupling is the size of eQVzz/h, for the isotope's tabulated quadrupole moment Q (Stone, IAEA, INDC(NDS)-0833, 2021). A site's number counts its element's sites in the structure's order.", "Spin–orbit coupling is left out, which can move the gradients at and beside Sn. In our tests it moved some heavy elements' by next to nothing, and Bi's in Bi₂Se₃ by over half."], "caution": "Some of these results are doubtful; see the notes after them.", "values": {"sites": {"Mg1": {"Vzz_1e21_V_per_m2": -0.21, "asymmetry": 0.0, "Vzz_axis": "along c (along its bonds to Mg and Rh)", "isotope": "25Mg", "quadrupole_coupling_size_MHz": 1.02, "highest_NQR_line_MHz": 0.305}, "Mg2": {"Vzz_1e21_V_per_m2": -0.64, "asymmetry": 0.0, "Vzz_axis": "along c (along its bonds to Mg and Rh)", "isotope": "25Mg", "quadrupole_coupling_size_MHz": 3.08, "highest_NQR_line_MHz": 0.925}, "Rh1": {"Vzz_1e21_V_per_m2": -2.02, "asymmetry": 0.0}, "Rh2": {"Vzz_1e21_V_per_m2": -1.66, "asymmetry": 0.0}, "Sn": {"Vzz_1e21_V_per_m2": 28.8, "asymmetry": 0.0}, "Si": {"Vzz_1e21_V_per_m2": 5.88, "asymmetry": 0.0}}}, "structure": {"cell": {"a": 4.362, "c": 8.75}, "sites": [["Mg", "2g", 0, 0, 0.3378], ["Mg", "2h", "1/3", "2/3", 0.1773], ["Rh", "1a", 0, 0, 0], ["Rh", "1d", "1/3", "2/3", 0.5], ["Sn", "1e", "2/3", "1/3", 0], ["Si", "1f", "2/3", "1/3", 0.5]], "relaxed_in": "r²SCAN", "starting_structure": "a calculated one from the Open Quantum Materials Database"}, "ground_state": {"method": "r²SCAN", "program": "dft", "energy_above_hull_meV_per_atom": 59, "magnetic_order": "none"}, "notes_on_the_results": {"notes": ["At Rh1, Rh2, Sn and Si, a coarser mesh of k-points may change the gradient by up to a quarter, or by 0.04 × 10²¹ V/m² where it is small."]}, "run_times": {"this_property": ["r²SCAN single point with electric field gradients (8 atoms, 3,610 k-points): 15 s on 16 vCPUs (AMD EPYC).", "r²SCAN single point with electric field gradients (8 atoms, 1,800 k-points): 22 s on 4 vCPUs (AMD EPYC).", "Together these used 5.5 vCPU-minutes."]}}